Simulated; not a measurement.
{"material": "amorphous SiO₂/largely crystalline HfO₂ with an oxide layer of 75% Y and 25% Tl", "family": "dipole layers between amorphous silica and largely crystalline hafnia", "design": {"dopant": "Tl", "codopant": "Y", "share": 75}, "added_cations_1e14_per_cm2": {"Tl": 1.81, "Y": 5.44}, "method": "Learned potentials made this structure. NEP89 quenched the two films, and PET-MAD relaxed them, and then, with every mass set to 25 u, melted the middle of the stack at 5000 K, held it at 3200 K for 4.5 ps, cooled it to 1400 K in 9 ps and then to 100 K, and relaxed it. r²SCAN at 500 eV (PAW, Γ point, dipole correction) then relaxed it for up to 12 steps, towards 0.12 eV/Å. Atoms tagged 0 stayed where the potentials put them, and those tagged 2 moved as one body. The undoped stacks' and crystalline oxides' values were calculated beforehand in the DFT code, with the same PAW files. A threshold shift is the vacuum step of a blank, which is the same stack with a layer of HfO₂, less this stack's.", "check_against_measurements": "This method missed its check: for six elements, differences between mean shifts were 0.32 V off, where 0.25 was allowed and predicting no change gives 0.44. That supports a large change's direction, and not its size. The other quantities are unchecked. No measured shift was compared for Tl. Measured with Y alone, in other stacks: −0.14 V for 0.1 nm of its oxide, and −0.22 V for 0.7 nm (Zheng et al., IEEE Transactions on Electron Devices, 2022).", "limits": "There is no silicon channel, gate metal or fixed charge, and the layer was put at the interface by hand. The potentials have no explicit long-range electrostatics. PET-MAD's energies favour large dipoles more than r²SCAN's do, so it probably exaggerates differences between layers. The slab's free faces can set its gap. The melt's height is fixed by an assumed volume for each oxide, which the added thickness mostly repeats.", "note": "This is one small glass. Its step scatters from glass to glass by 0.6 to 1.2 V, depending on the layer, so only the mean of many is a prediction. A state's shares are as the DFT code divides it among the atoms, and another division would give other shares.", "zero_of_the_shifts": "The blank only adds HfO₂ to HfO₂, which should shift nothing, yet its vacuum step lies 0.26 ± 0.05 V from that of the stack with no layer, for an unknown cause. So the zero of these shifts is unsure by about that much, and those from the blank were mostly more negative than the measured ones.", "threshold_shift_of_all_cells_V": {"mean": -0.614, "standard_error": 0.071, "cells": 126, "mean_from_the_stack_with_no_layer": -0.345}, "r2SCAN": {"vacuum_step_hafnia_less_silica_eV": 0.768, "slab_gap_eV": 2.963, "highest_filled_state_shares": {"Si": 0.0, "O": 0.95, "Hf": 0.05, "Y": 0.0, "Tl": 0.0}, "lowest_empty_state_shares": {"Si": 0.13, "O": 0.44, "Hf": 0.0, "Y": 0.0, "Tl": 0.42}, "threshold_shift_V": -2.312, "largest_force_left_eV_per_angstrom": 0.118, "dopants": {"Tl": {"effective_coordination_number": 5.04, "oxygen_bond_angstrom": 2.815, "share_of_its_oxygens_on_Si": 0.73, "share_of_its_oxygens_on_Hf": 0.27}, "Y": {"effective_coordination_number": 5.12, "oxygen_bond_angstrom": 2.253, "share_of_its_oxygens_on_Si": 0.1, "share_of_its_oxygens_on_Hf": 0.9}}, "Si_O_Si_bridges": 46, "oxygens_on_one_Si": 4, "O_O_bonds": 0}, "structure_from_the_learned_potentials": {"cell_angstrom": [10.5, 10.5, 29.0], "elements": "Si O Si Si Si O O O O Si O O Si O O O O O Si O O Si O O Si Si O Si O Si O O O O Si O O Si O Si O O O Si Si O Si Si Si O Si O O O Si O O O O O O O O Si O O O O O Si O O Hf O Hf O O O O O O Hf O O O Hf Hf O Hf O O Hf Hf Hf O O Hf O Hf O O Hf Hf Hf O Hf O O O Hf O O Hf Hf Hf O O O O O O Hf O O Hf O O O O O O O O O O Hf O O Hf Hf O O O O Y O Y Y Y O O Y O Y O O O O O Tl Tl O", "tags": "000010011100010000011100110110011101101110000110110000111001101111001000221212122212212122222111211121122122221122122121122111222221111112111111111111111111111111", "positions_angstrom": [[8.664, 9.329, 6.188], [10.185, 8.838, 6.127], [7.684, 6.596, 6.041], [7.259, 2.282, 8.467], [8.946, 8.571, 11.007], [2.057, 10.131, 6.109], [5.978, 1.662, 7.673], [3.25, 5.462, 11.238], [4.945, 5.416, 13.334], [2.814, 2.398, 9.042], [9.453, 3.037, 5.194], [3.985, 9.291, 7.584], [4.941, 5.082, 6.214], [10.303, 0.311, 9.201], [10.035, 4.465, 7.444], [1.264, 8.725, 8.173], [8.048, 9.364, 7.708], [1.68, 3.224, 8.24], [7.469, 8.053, 8.508], [0.939, 8.998, 13.218], [3.26, 7.404, 9.502], [2.005, 9.824, 12.246], [6.226, 5.941, 5.698], [8.746, 0.332, 5.578], [5.298, 4.403, 9.175], [4.72, 5.876, 11.827], [8.416, 2.32, 7.352], [9.316, 0.928, 10.357], [4.181, 3.239, 9.295], [5.539, 1.998, 6.128], [4.389, 0.881, 5.857], [1.687, 9.704, 10.656], [10.126, 8.295, 9.943], [7.945, 1.559, 9.757], [3.386, 0.126, 6.899], [2.221, 2.08, 10.492], [0.999, 5.337, 9.839], [2.026, 5.938, 6.062], [8.908, 10.168, 11.329], [4.97, 9.066, 11.803], [6.794, 3.746, 8.964], [6.88, 1.986, 5.205], [7.811, 8.13, 5.44], [4.512, 8.522, 8.886], [0.859, 4.606, 8.357], [10.168, 2.035, 11.196], [1.234, 2.153, 11.762], [1.22, 8.806, 6.551], [2.231, 6.397, 10.417], [5.621, 5.186, 10.575], [9.922, 4.499, 5.815], [8.8, 5.603, 5.419], [1.813, 5.718, 7.663], [5.887, 7.891, 8.367], [0.383, 7.47, 12.882], [1.479, 3.26, 12.854], [7.689, 8.031, 10.13], [4.932, 5.23, 7.818], [3.539, 5.602, 5.596], [5.074, 7.448, 11.754], [1.636, 0.838, 12.671], [0.9, 5.006, 5.298], [4.83, 9.462, 10.183], [0.653, 9.435, 9.455], [3.516, 9.427, 12.502], [9.324, 7.67, 12.306], [4.967, 3.49, 5.904], [1.839, 7.519, 5.809], [0.314, 6.676, 14.262], [8.409, 1.913, 5.781], [7.998, 6.759, 7.656], [3.024, 1.074, 8.142], [6.213, 5.217, 22.28], [7.325, 3.468, 21.989], [7.602, 9.082, 17.663], [10.046, 10.465, 21.792], [2.938, 7.156, 19.126], [7.655, 1.718, 23.803], [8.7, 4.847, 19.144], [4.846, 1.715, 23.755], [10.045, 3.46, 21.788], [3.549, 10.465, 23.378], [2.069, 8.562, 16.273], [2.077, 10.464, 21.986], [7.326, 10.47, 21.99], [3.771, 9.836, 16.241], [0.961, 1.714, 22.269], [3.536, 3.191, 15.427], [0.963, 8.715, 22.271], [2.405, 8.716, 23.801], [2.404, 1.717, 23.795], [8.801, 3.465, 23.376], [0.963, 5.214, 22.27], [10.115, 3.46, 19.554], [0.767, 5.229, 20.159], [8.319, 9.836, 19.293], [6.214, 8.719, 22.278], [6.6, 3.495, 17.98], [1.702, 8.562, 18.267], [5.473, 6.511, 17.661], [4.797, 10.468, 21.795], [4.891, 6.797, 19.578], [2.081, 5.316, 18.526], [8.8, 10.467, 23.378], [7.657, 5.216, 23.806], [0.365, 5.621, 16.025], [10.099, 1.716, 23.748], [4.847, 5.216, 23.754], [2.075, 6.965, 21.988], [6.211, 1.718, 22.279], [3.263, 9.835, 18.259], [2.295, 0.51, 15.403], [3.549, 6.964, 23.38], [3.547, 3.465, 23.378], [1.828, 2.409, 14.73], [10.044, 6.964, 21.788], [4.847, 8.714, 23.751], [4.837, 8.423, 15.299], [2.404, 5.215, 23.8], [5.851, 9.902, 17.397], [9.297, 1.913, 18.486], [8.803, 6.965, 23.379], [7.657, 8.721, 23.805], [0.714, 1.761, 20.195], [5.317, 3.377, 19.527], [3.749, 4.656, 19.268], [4.796, 6.965, 21.795], [10.099, 5.213, 23.745], [4.796, 3.465, 21.796], [2.076, 3.467, 21.983], [10.099, 8.71, 23.747], [6.136, 5.268, 20.113], [0.594, 8.804, 20.047], [5.798, 8.535, 20.017], [6.108, 1.707, 20.241], [5.289, 2.645, 16.323], [0.48, 6.814, 17.877], [7.325, 6.968, 21.995], [10.083, 0.189, 19.525], [7.261, 5.346, 17.577], [8.409, 9.535, 15.894], [0.267, 9.993, 17.763], [8.86, 5.027, 16.319], [10.4, 1.418, 15.139], [6.601, 10.332, 14.735], [7.183, 2.044, 15.481], [0.348, 9.898, 15.554], [4.417, 6.226, 15.572], [5.014, 0.038, 19.392], [6.017, 4.716, 15.852], [4.51, 2.076, 18.125], [9.58, 6.821, 19.628], [8.036, 7.211, 18.085], [9.182, 2.662, 16.37], [4.881, 0.843, 15.407], [0.552, 3.837, 15.338], [0.668, 3.97, 17.917], [2.418, 5.681, 16.517], [6.128, 9.764, 12.64], [8.532, 4.964, 10.801], [7.194, 4.309, 13.877], [1.364, 7.069, 11.652]]}, "structure_after_r2SCAN": {"cell_angstrom": [10.5, 10.5, 29.0], "elements": "Si O Si Si Si O O O O Si O O Si O O O O O Si O O Si O O Si Si O Si O Si O O O O Si O O Si O Si O O O Si Si O Si Si Si O Si O O O Si O O O O O O O O Si O O O O O Si O O Hf O Hf O O O O O O Hf O O O Hf Hf O Hf O O Hf Hf Hf O O Hf O Hf O O Hf Hf Hf O Hf O O O Hf O O Hf Hf Hf O O O O O O Hf O O Hf O O O O O O O O O O Hf O O Hf Hf O O O O Y O Y Y Y O O Y O Y O O O O O Tl Tl O", "tags": "000010011100010000011100110110011101101110000110110000111001101111001000221212122212212122222111211121122122221122122121122111222221111112111111111111111111111111", "positions_angstrom": [[8.664, 9.329, 6.188], [10.185, 8.838, 6.127], [7.684, 6.596, 6.041], [7.259, 2.282, 8.467], [8.924, 8.572, 10.972], [2.057, 10.131, 6.109], [5.978, 1.662, 7.673], [3.254, 5.403, 11.08], [4.887, 5.324, 13.206], [2.836, 2.405, 9.022], [9.453, 3.037, 5.194], [3.985, 9.291, 7.584], [4.941, 5.082, 6.214], [10.271, 0.306, 9.133], [10.035, 4.465, 7.444], [1.264, 8.725, 8.173], [8.048, 9.364, 7.708], [1.68, 3.224, 8.24], [7.469, 8.053, 8.508], [0.91, 8.961, 13.106], [3.259, 7.41, 9.432], [1.977, 9.84, 12.202], [6.226, 5.941, 5.698], [8.746, 0.332, 5.578], [5.322, 4.4, 9.159], [4.69, 5.85, 11.736], [8.416, 2.32, 7.352], [9.301, 0.917, 10.304], [4.207, 3.229, 9.261], [5.539, 1.998, 6.128], [4.389, 0.881, 5.857], [1.665, 9.718, 10.612], [10.085, 8.3, 9.884], [7.905, 1.522, 9.741], [3.386, 0.126, 6.899], [2.249, 2.033, 10.448], [0.972, 5.347, 9.814], [2.026, 5.938, 6.062], [8.931, 10.168, 11.296], [4.939, 9.055, 11.763], [6.813, 3.751, 8.927], [6.88, 1.986, 5.205], [7.811, 8.13, 5.44], [4.512, 8.522, 8.886], [0.859, 4.606, 8.357], [10.153, 2.069, 11.069], [1.208, 2.173, 11.655], [1.22, 8.806, 6.551], [2.242, 6.392, 10.332], [5.654, 5.209, 10.524], [9.922, 4.499, 5.815], [8.8, 5.603, 5.419], [1.813, 5.718, 7.663], [5.887, 7.891, 8.367], [0.386, 7.429, 12.764], [1.451, 3.294, 12.713], [7.656, 8.043, 10.121], [4.932, 5.23, 7.818], [3.539, 5.602, 5.596], [4.956, 7.436, 11.686], [1.546, 0.853, 12.586], [0.9, 5.006, 5.298], [4.809, 9.484, 10.154], [0.623, 9.441, 9.432], [3.503, 9.499, 12.45], [9.317, 7.637, 12.229], [4.967, 3.49, 5.904], [1.839, 7.519, 5.809], [0.272, 6.561, 14.078], [8.409, 1.913, 5.781], [7.998, 6.759, 7.656], [3.024, 1.074, 8.142], [6.139, 4.969, 21.933], [7.25, 3.22, 21.642], [7.385, 8.761, 17.443], [9.972, 10.217, 21.445], [2.84, 6.897, 18.794], [7.581, 1.47, 23.456], [8.608, 4.581, 18.834], [4.772, 1.467, 23.408], [9.971, 3.212, 21.441], [3.474, 10.217, 23.032], [1.963, 8.349, 15.98], [2.002, 10.216, 21.64], [7.252, 10.222, 21.643], [3.662, 9.648, 15.936], [0.887, 1.466, 21.922], [3.372, 3.014, 15.235], [0.889, 8.467, 21.924], [2.33, 8.468, 23.454], [2.33, 1.469, 23.448], [8.727, 3.217, 23.03], [0.889, 4.966, 21.923], [10.022, 3.211, 19.256], [0.684, 4.974, 19.823], [8.253, 9.52, 18.969], [6.14, 8.471, 21.931], [6.484, 3.223, 17.673], [1.625, 8.331, 17.969], [5.413, 6.385, 17.354], [4.723, 10.22, 21.449], [4.777, 6.556, 19.264], [1.981, 5.068, 18.208], [8.726, 10.219, 23.032], [7.583, 4.968, 23.459], [0.222, 5.415, 15.776], [10.024, 1.468, 23.401], [4.773, 4.968, 23.407], [2.001, 6.717, 21.641], [6.136, 1.47, 21.932], [3.184, 9.582, 17.956], [2.163, 0.322, 15.146], [3.475, 6.716, 23.033], [3.472, 3.217, 23.032], [1.682, 2.233, 14.54], [9.97, 6.716, 21.441], [4.773, 8.466, 23.404], [4.668, 8.212, 15.002], [2.33, 4.967, 23.453], [5.736, 9.768, 17.03], [9.165, 1.667, 18.227], [8.729, 6.717, 23.032], [7.583, 8.473, 23.458], [0.654, 1.518, 19.85], [5.216, 3.125, 19.224], [3.673, 4.437, 18.913], [4.722, 6.717, 21.448], [10.025, 4.965, 23.398], [4.722, 3.217, 21.449], [2.002, 3.219, 21.636], [10.025, 8.462, 23.4], [6.06, 5.034, 19.731], [0.507, 8.544, 19.732], [5.738, 8.298, 19.613], [6.035, 1.458, 19.898], [5.13, 2.448, 16.061], [0.376, 6.589, 17.574], [7.251, 6.72, 21.648], [9.983, -0.049, 19.234], [7.133, 5.106, 17.34], [8.307, 9.294, 15.754], [0.272, 9.838, 17.515], [8.683, 4.821, 16.011], [10.258, 1.22, 14.922], [6.598, 10.262, 14.619], [7.087, 1.914, 15.176], [0.21, 9.709, 15.368], [4.274, 6.065, 15.342], [4.892, -0.182, 19.081], [5.865, 4.502, 15.615], [4.356, 1.846, 17.848], [9.501, 6.585, 19.315], [7.979, 6.923, 17.78], [9.07, 2.484, 16.15], [4.762, 0.689, 15.104], [0.343, 3.647, 15.044], [0.522, 3.744, 17.574], [2.274, 5.449, 16.212], [6.17, 9.69, 12.521], [8.594, 4.88, 10.977], [7.136, 4.123, 13.77], [1.407, 7.085, 11.556]]}, "run_times": ["melt and quench of 2 cells with the learned potential PET-MAD, 64 runs (162 atoms): 1,993 to 5,493 s each on 4 vCPUs (AMD EPYC, Intel Xeon).", "r²SCAN relaxation, 126 runs (162 atoms): 98 to 1,571 s each on 16 vCPUs (AMD EPYC, Intel Xeon).", "HSE06 single point, 3 runs (162 atoms): 834 to 1,563 s each on 16 vCPUs (Intel Xeon)."]}